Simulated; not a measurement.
{"formula": "Y3N2S", "space_group": "P6_3/mmc", "property": "band gap", "method": {"name": "HSE06, without phonons or spin–orbit coupling", "program": "dft", "known_error": "In our tests HSE06 closed several narrow gaps, of up to 0.3 eV, and an optical one of 0.75 eV. A zero can also be false where the real crystal has a lower symmetry."}, "notes": ["The calculation keeps the crystal's symmetry, so it could miss a gap that needs orbitals or charges to order, or atoms to pair."], "structure": {"cell": {"a": 3.56, "c": 18.309}, "sites": [["Y", "2a", 0, 0, 0], ["Y", "4f", "1/3", "2/3", 0.1462], ["N", "4f", "1/3", "2/3", 0.5796], ["S", "2b", 0, 0, 0.25]], "relaxed_in": "r²SCAN", "starting_structure": "a calculated one from the Open Quantum Materials Database"}, "values": {"band_gap_eV": 0.0}, "ground_state": {"method": "r²SCAN", "program": "dft", "energy_above_hull_meV_per_atom": 8, "band_gap_eV": 0.0, "magnetic_order": "none"}, "notes_on_the_results": {"notes": ["The remaining notes are on the crystal's structure and ground state.", "The crystal lies 8 meV per atom above another structure of this formula, one from OQMD in space group P-3m1."]}, "run_times": {"this_property": ["HSE06 single point with band energies (12 atoms, 128 k-points, bands at 7 k-points): 35 s on 16 vCPUs (AMD EPYC)."]}}